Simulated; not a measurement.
{"formula": "BaPdTeO6", "space_group": "P312", "property": "point defect", "of": {"defect": "Pd on Te's site"}, "method": {"name": "HSE06 supercell at one k-point, with the atoms held where r²SCAN left them after a search in PBEsol, and corrected for its size", "program": "VASP 6.6.1, with our DFT code for the band gap and the permittivities, and pydefect 0.10.1 for the correction"}, "notes": ["Charges from +2 to −4 were calculated, in a supercell of 72 atoms whose images lie 10.4 Å apart. There, at one mean-value k-point, away from Γ, VASP relaxed 22 defect structures with PBEsol, and then, with r²SCAN, the best at each charge that the defect held. A relaxation stops, often at its first step in the second functional, once it is predicted to gain under 4 meV more in the first or 8 meV in the second, and that gain is counted. One that runs out of steps may have up to 50 meV left. The size correction (after Kumagai and Oba) uses a static permittivity of 7.7 to 11.4 by axis.", "Where Pd has a partly filled d or f shell, its levels are less sure, since its structures and spins come from semilocal functionals, and a hybrid too can misplace such a shell.", "Each charge's spin was chosen at a k-point that splits degenerate levels, and in PBEsol unless another came close there, so a higher one may be the true one. Only the nearest neighbours are listed, so longer bonds may be left out.", "In such a compound of Pd, HSE06's gap may be too wide as well as too narrow, and the levels' depths err with it.", "The remaining notes are on the crystal's structure and ground state.", "In our tests on compounds of Rh, Ir, Pd, Pt or Au with oxygen or a halogen, the gap in r²SCAN was typically 30 to 50% narrower than HSE06's, which may itself be too wide."], "caution": "Some of these results are doubtful; see the notes after them.", "values": {"host_band_gap_eV": 3.32, "stable_charges": [1, 0, -1, -2], "transition_levels": [{"charges": "+1/0", "above_valence_band_eV": 0.5, "below_conduction_band_eV": 2.82}, {"charges": "0/-1", "above_valence_band_eV": 1.24, "below_conduction_band_eV": 2.08}, {"charges": "-1/-2", "above_valence_band_eV": 2.11, "below_conduction_band_eV": 1.21}]}, "structure": {"cell": {"a": 5.22, "c": 5.841}, "sites": [["Ba", "1a", 0, 0, 0], ["Pd", "1d", "1/3", "2/3", 0.5], ["Te", "1f", "2/3", "1/3", 0.5], ["O", "6l", 0.3798, 0.0095, 0.6873]], "relaxed_in": "r²SCAN", "starting_structure": "a calculated one from the Alexandria database"}, "ground_state": {"method": "r²SCAN", "program": "our DFT code", "energy_above_hull_meV_per_atom": 0, "magnetic_order": "none"}, "notes_on_the_results": {"notes": ["VASP then ran HSE06 on six of the defect's structures and on the perfect cell, with the atoms held. Those are the states that were stable in r²SCAN or might become so, with any other spin that lay lowest in PBEsol but that neither of the two could hold, and the hybrid hasn't tested any other charge. The valence-band top is the perfect cell's highest level, moved by r²SCAN's step from its k-point to the true top, and the gap of 3.3 eV is HSE06's by our DFT code. These values leave out spin–orbit coupling, which narrows the ground state's gap by 0.05 eV.", "As the Fermi level rises through the gap, the defect's charge goes from +1 to 0, then −1, then −2. (+1/0) lies 0.50 eV above the valence-band top and 2.82 eV below the conduction-band bottom. (0/−1) lies 1.24 eV above the valence-band top and 2.08 eV below the conduction-band bottom. (−1/−2) lies 2.11 eV above the valence-band top and 1.21 eV below the conduction-band bottom.", "Counting from the valence-band top, the study from r²SCAN's energies, in the same gap, has (+1/0) at 0.83 eV; (0/−1) at 1.75 eV; (−1/−2) at 2.47 eV.", "At a charge of −2, it has 6 O at 2.00 Å, where Te had 6 O at 1.94 Å. At a charge of −1, with one unpaired electron and 76% of the atoms' spin on one Pd and two O, it has 6 O at 1.95 to 2.00 Å, where Te had 6 O at 1.94 Å. At a charge of 0, with two unpaired electrons and 87% of the atoms' spin on one Pd and six O, it has 6 O at 1.96 Å, where Te had 6 O at 1.94 Å. At a charge of +1, with one unpaired electron and 73% of the atoms' spin on three O, it has 6 O at 1.95 Å, where Te had 6 O at 1.94 Å.", "At a charge of +1, HSE06 leaves a force of 1.2 eV/Å, net of any in the perfect cell, on an atom, so that state might gain up to some tenths of an eV by relaxing."], "on_the_method": {"known_error": "This sort of defect wasn't checked systematically, but donors' levels deeper than 0.1 eV were 0.3 eV from measured ones on average, and anion vacancies' 0.5 eV."}}, "run_times": {"this_property": ["Our DFT code, r²SCAN single point (9 atoms, 81 k-points): 12 s on 4 vCPUs (Intel Xeon).", "Our DFT code, HSE06 single point with band energies (9 atoms, 81 k-points, bands at 1 k-point): 19 s on 16 vCPUs (AMD EPYC).", "Our DFT code, r²SCAN single point with band energies (9 atoms, 180 k-points, bands at 4 k-points): 16 s on 4 vCPUs (Intel Xeon).", "Our DFT code, r²SCAN DFPT Γ-point phonons, permittivity and Born charges with their ground state (9 atoms, 5×5×5 k-mesh, further k-points of its own for the field's response): 25 s on 16 vCPUs (AMD EPYC).", "pydefect, finite-size charge corrections, 37 runs: 2 to 3 s each on 4 vCPUs, summing to 81 s.", "Its runs, timed or not, include those on the perfect crystal, and the semilocal search for the defect's structures."]}}